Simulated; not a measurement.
{"formula": "La5O2NS4", "space_group": "C2/m", "property": "self-trapping of a carrier as a small polaron", "of": {"carrier": "hole"}, "method": {"name": "r²SCAN supercell at one k-point, searched from several distortions in PBEsol, with the carrier's self-interaction avoided by taking its energy from an orbital of the distorted, neutral cell and its forces from a run with a twentieth of it, and corrected for the cell's size", "program": "VASP 6.6.1, with our DFT code for the permittivities, and pydefect 0.10.1 for the correction", "known_error": "In 34 cases in oxides and halides, of which only three were free holes, it agreed with measurement on whether a carrier traps itself."}, "notes": ["The remaining notes are on the crystal's structure and ground state.", "The gap in r²SCAN is typically 20 to 30% too narrow, by our tests."], "values": {"trapping_energy_eV": null}, "structure": {"cell": {"a": 15.784, "b": 4.097, "c": 16.79, "beta": 101.04}, "sites": [["La", "4i", 0.0165, 0, 0.1673], ["La", "4i", 0.0778, 0, 0.5933], ["La", "4i", 0.2667, 0, 0.2064], ["La", "4i", 0.3592, 0, 0.5859], ["La", "4i", 0.3756, 0, 0.9755], ["O", "4i", 0.1379, 0, 0.0964], ["O", "4i", 0.4966, 0, 0.0857], ["N", "4i", 0.0728, 0, 0.4504], ["S", "4i", 0.1785, 0, 0.9005], ["S", "4i", 0.2869, 0, 0.4058], ["S", "4i", 0.3424, 0, 0.7567], ["S", "4i", 0.453, 0, 0.2836]], "relaxed_in": "r²SCAN", "starting_structure": "a calculated one from the Materials Project"}, "ground_state": {"method": "r²SCAN", "program": "our DFT code", "energy_above_hull_meV_per_atom": 3, "magnetic_order": "none"}, "notes_on_the_results": {"notes": ["The supercell has 72 atoms, and its images lie 10.0 Å apart. In that cell, at one mean-value k-point, away from Γ, VASP relaxed six starting distortions with PBEsol, and then with r²SCAN the lowest that stayed localised. In r²SCAN, at that k-point, the undistorted cell's highest filled orbital is 59% on N, 29% on La and 12% on S, counting only what lies within spheres about the atoms. The hole's level is the energy of the highest filled orbital of the distorted, neutral cell.", "Self-trapping energy: not settled, since not every starting structure's relaxation finished, and one that didn't might have led to the lowest state.", "In the lowest localised structure that was reached in r²SCAN, by a relaxation that didn't finish, the hole gains 0.24 eV over a free one at the valence-band top, and its level lies 0.75 eV above that edge. That energy includes anything that the crystal would gain by the same distortion without the hole. These numbers, and the structure below, are only for information and may be wrong.", "The carrier is shared by two N, which close from 3.09 to 2.90 Å and hold 28% of its orbital each.", "These energies already include pydefect's correction for the cell's small size, mostly for the ions' polarisation beyond it. It lowers the hole's energy by 0.17 eV and deepens its level by 0.33 eV, but those parts depend on the supercell. The correction uses a high-frequency permittivity of 5.7 to 6.2 by axis, and a static permittivity of 19 to 21 by axis."]}, "run_times": {"this_property": ["Our DFT code, r²SCAN single point (24 atoms, 24 k-points): 19 s on 4 vCPUs (Intel Xeon).", "Our DFT code, r²SCAN DFPT Γ-point phonons, permittivity and Born charges with their ground state (24 atoms, 40 k-points, 160-point k-mesh for the field's response in a reduced basis): 66 min on 16 vCPUs (AMD EPYC).", "pydefect, finite-size charge corrections, 7 runs: 4 to 6 s each on 4 vCPUs (AMD EPYC), summing to 34 s."]}}